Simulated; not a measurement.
{"material": "amorphous Si₀.₉Ga₀.₁O₁.₆₇N₀.₁₉ on 4H-SiC", "family": "amorphous insulators on GaN and silicon carbide", "design": {"channel": "4H-SiC", "host": "Si", "guest": "Ga", "share": 0.1, "nitrogen": 0.1}, "what": "one cell of amorphous Si₀.₉Ga₀.₁O₁.₆₇N₀.₁₉", "formula": "Ga4N8O68Si37", "method": "Quenched from the melt with the learned potential PET-MAD, which also gave the vibrations, and relaxed with its cell in r²SCAN (our DFT code). The gap with vibrations is from one snapshot, so its difference from the gap at rest is noisy. A gap is at Γ. It passes over one filled level for every 20 anions, and up to as many empty ones that are spread over fewer than ten atoms. The optical permittivity is from r²SCAN in VASP.", "check_against_measurements": {"summary": "Barriers for holes were compared with 18 photoemission values from three groups, mostly of simple oxides on GaN. A change of insulator within one group's values was 0.63 eV off, against 1.03 eV for predicting no change, but among the metal oxides alone it was hardly better than predicting no change. Barriers for electrons failed the same check (1.6 eV off, no better than no change), and oxynitrides, the interface's own dipole and the other properties are unchecked.", "properties": {"barrier for holes": {"bar": "missed, with an error in a change of 0.63 eV, where 0.5 was allowed and predicting no change gives 1.03", "least_change_taken_as_resolved": "0.65 eV"}}, "failed": {"barrier for electrons": "an error in a change of 1.63 eV, against a bar of 0.50 and 1.60 for predicting no change"}}, "known_limit": "Against 12 measured cases on GaN and SiC, ten of this method's conduction edges were within about 0.8 eV, as often high as low. MgO's was about 3 eV too low, and that of an oxide of Al and Ti 1.5 eV too high. So a change in the barrier for electrons between insulators was no better than predicting none.", "caveats": ["By our own rule, a cell is partly crystallised if its cations' strongest Bragg peak is over half a perfect crystal's. Glassy ones have 0.15 to 0.4 of it, and some lie between.", "The hybrid's gaps of these glasses can miss those of real films by about 2 eV either way. Silica's is 9.9 eV against a measured 8.9 (Afanas'ev and Stesmans, 2000), and MgO's barriers on GaN are 2.3 eV for holes and 0.1 for electrons, against a measured 1.2 and 2.8 (Supardan and colleagues, 2019)."], "quench_ps": 13.8, "partly_crystallised": false, "density_g_cm3": 2.414, "optical_permittivity_zz": 2.296, "gap_ev": {"r2scan": 4.847, "hse06": 5.926, "dielectric_dependent_pbe0": 8.527, "dielectric_dependent_pbe0_with_vibrations": 7.879}, "cations": {"Ga": {"anions_around": 4.0, "median_bond_angstrom": 1.856}, "Si": {"anions_around": 4.027, "median_bond_angstrom": 1.626}}, "largest_force_left_ev_angstrom": 0.042, "structure_from_learned_potential": {"lattice_angstrom": [[12.003, 0.0, 0.0], [0.0, 12.003, 0.0], [0.0, 0.0, 12.003]], "sites_fractional": [["O", 0.2745, 0.5626, 0.8018], ["O", 0.9542, 0.3483, 0.9546], ["O", 0.8116, 0.1852, 0.4579], ["O", 0.1439, 0.4723, 0.4737], ["Si", 0.4197, 0.3376, 0.5381], ["O", 0.4632, 0.4637, 0.5033], ["O", 0.3968, 0.0706, 0.6307], ["Si", 0.0908, 0.1735, 0.3146], ["Si", 0.8456, 0.4923, 0.108], ["Si", 0.4689, 0.4462, 0.1653], ["O", 0.0041, 0.9617, 0.076], ["Si", 0.6931, 0.9386, 0.8146], ["Si", 0.2092, 0.1677, 0.0837], ["O", 0.6776, 0.7277, 0.0062], ["Si", 0.7228, 0.1619, 0.7732], ["O", 0.0949, 0.7556, 0.3309], ["Si", 0.7256, 0.289, 0.4346], ["Si", 0.9398, 0.644, 0.9298], ["Si", 0.0669, 0.1887, 0.6566], ["Si", 0.0052, 0.7559, 0.4349], ["O", 0.9637, 0.389, 0.3998], ["O", 0.8015, 0.9878, 0.5515], ["O", 0.0548, 0.3106, 0.596], ["O", 0.6485, 0.9115, 0.6921], ["Si", 0.1487, 0.5758, 0.5593], ["Si", 0.1455, 0.5309, 0.8036], ["O", 0.6373, 0.4744, 0.7668], ["N", 0.8691, 0.7151, 0.3977], ["O", 0.8008, 0.5761, 0.211], ["O", 0.1288, 0.2243, 0.9934], ["O", 0.2698, 0.6108, 0.012], ["Ga", 0.9127, 0.306, 0.814], ["O", 0.774, 0.3354, 0.3164], ["O", 0.1987, 0.9801, 0.5523], ["Si", 0.6781, 0.934, 0.5637], ["N", 0.1501, 0.793, 0.096], ["Si", 0.2244, 0.5266, 0.1086], ["Si", 0.5128, 0.9785, 0.9989], ["N", 0.9645, 0.7812, 0.9599], ["O", 0.1391, 0.5983, 0.1881], ["O", 0.6243, 0.6864, 0.792], ["O", 0.1684, 0.879, 0.9195], ["O", 0.0099, 0.8818, 0.4845], ["O", 0.9673, 0.2127, 0.2752], ["O", 0.1735, 0.1846, 0.2105], ["Si", 0.3063, 0.8837, 0.8712], ["O", 0.0919, 0.0488, 0.3672], ["O", 0.6836, 0.8143, 0.502], ["O", 0.1392, 0.2597, 0.4062], ["O", 0.7718, 0.6213, 0.5907], ["N", 0.9984, 0.0936, 0.5707], ["O", 0.3851, 0.9463, 0.9606], ["Si", 0.543, 0.5764, 0.7919], ["Si", 0.9183, 0.8533, 0.0737], ["O", 0.8466, 0.433, 0.7585], ["O", 0.5055, 0.2529, 0.5981], ["Si", 0.383, 0.5226, 0.5997], ["N", 0.0776, 0.6332, 0.8818], ["O", 0.5953, 0.1352, 0.7372], ["O", 0.2811, 0.6059, 0.566], ["O", 0.6044, 0.2401, 0.4001], ["Ga", 0.7352, 0.4253, 0.8781], ["Si", 0.0747, 0.3585, 0.4708], ["O", 0.6601, 0.6161, 0.4033], ["Ga", 0.7506, 0.48, 0.6402], ["O", 0.3319, 0.2111, 0.06], ["O", 0.9348, 0.5659, 0.0384], ["O", 0.3348, 0.4735, 0.1642], ["N", 0.942, 0.7587, 0.1809], ["O", 0.7244, 0.3753, 0.5358], ["O", 0.5197, 0.1098, 0.0325], ["O", 0.283, 0.9494, 0.7576], ["O", 0.0051, 0.1983, 0.7742], ["O", 0.4688, 0.1838, 0.2326], ["Si", 0.8553, 0.1104, 0.5605], ["Si", 0.0875, 0.3514, 0.9688], ["Si", 0.2688, 0.0371, 0.6542], ["Si", 0.8332, 0.7089, 0.2573], ["N", 0.4737, 0.5643, 0.9087], ["O", 0.0994, 0.536, 0.6784], ["Si", 0.1331, 0.929, 0.0566], ["Si", 0.6799, 0.8241, 0.1036], ["O", 0.9173, 0.3994, 0.1743], ["Si", 0.4906, 0.2695, 0.3348], ["O", 0.8221, 0.6281, 0.8655], ["Si", 0.3505, 0.6194, 0.9004], ["O", 0.5401, 0.5595, 0.16], ["O", 0.4992, 0.341, 0.0796], ["O", 0.7923, 0.8995, 0.0767], ["Si", 0.9057, 0.3331, 0.2903], ["Si", 0.5217, 0.1213, 0.622], ["O", 0.3324, 0.3937, 0.6293], ["Si", 0.0757, 0.9986, 0.4937], ["O", 0.1945, 0.1474, 0.6812], ["N", 0.7032, 0.7629, 0.2274], ["O", 0.3879, 0.2693, 0.4247], ["O", 0.1461, 0.4267, 0.0641], ["O", 0.8038, 0.1798, 0.6662], ["O", 0.7509, 0.2659, 0.855], ["O", 0.7669, 0.0493, 0.8322], ["Si", 0.106, 0.7526, 0.958], ["O", 0.5886, 0.0368, 0.5364], ["O", 0.0656, 0.6751, 0.5244], ["O", 0.5838, 0.9485, 0.8904], ["Si", 0.0828, 0.7216, 0.2018], ["O", 0.1293, 0.4055, 0.8505], ["Si", 0.7195, 0.7184, 0.8781], ["Ga", 0.6327, 0.6222, 0.2563], ["O", 0.747, 0.4528, 0.0254], ["O", 0.5671, 0.9012, 0.0972], ["O", 0.3364, 0.7549, 0.8659], ["Si", 0.7438, 0.6909, 0.4784], ["O", 0.4992, 0.3937, 0.2857], ["O", 0.7728, 0.8369, 0.8469], ["O", 0.469, 0.5874, 0.6786], ["O", 0.2118, 0.0322, 0.0703], ["Si", 0.4598, 0.212, 0.0998]]}, "structure_after_r2scan": {"lattice_angstrom": [[11.872, 0.28, -0.244], [0.28, 11.863, -0.186], [-0.244, -0.186, 12.31]], "sites_fractional": [["O", 0.2729, 0.549, 0.8093], ["O", 0.9575, 0.353, 0.9445], ["O", 0.8059, 0.1799, 0.4587], ["O", 0.1297, 0.4809, 0.479], ["Si", 0.4073, 0.3359, 0.5294], ["O", 0.4622, 0.4602, 0.5127], ["O", 0.4016, 0.0443, 0.6497], ["Si", 0.0926, 0.1755, 0.3161], ["Si", 0.8458, 0.4918, 0.1075], ["Si", 0.4767, 0.4504, 0.161], ["O", 0.0046, 0.9651, 0.0823], ["Si", 0.6969, 0.9398, 0.8145], ["Si", 0.207, 0.1673, 0.0899], ["O", 0.6836, 0.7277, 0.0093], ["Si", 0.7268, 0.1623, 0.7678], ["O", 0.1008, 0.7303, 0.3426], ["Si", 0.7223, 0.2906, 0.4364], ["Si", 0.9436, 0.6377, 0.941], ["Si", 0.0694, 0.192, 0.6471], ["Si", 0.006, 0.755, 0.4357], ["O", 0.9536, 0.3941, 0.3976], ["O", 0.8038, 0.982, 0.5507], ["O", 0.0483, 0.3149, 0.5905], ["O", 0.6616, 0.909, 0.6909], ["Si", 0.1409, 0.5819, 0.5689], ["Si", 0.1419, 0.5219, 0.8046], ["O", 0.6414, 0.4792, 0.7666], ["N", 0.8711, 0.7124, 0.3973], ["O", 0.8056, 0.5813, 0.2086], ["O", 0.129, 0.2202, 0.9928], ["O", 0.2582, 0.6335, 0.0054], ["Ga", 0.9159, 0.3015, 0.8066], ["O", 0.764, 0.3322, 0.3195], ["O", 0.203, 0.9695, 0.5521], ["Si", 0.6819, 0.9292, 0.5646], ["N", 0.1553, 0.7961, 0.1176], ["Si", 0.2255, 0.5337, 0.0967], ["Si", 0.5118, 0.9814, 0.988], ["N", 0.974, 0.7717, 0.9795], ["O", 0.1379, 0.597, 0.1777], ["O", 0.6189, 0.6914, 0.8001], ["O", 0.1724, 0.8653, 0.9381], ["O", 0.0102, 0.8889, 0.4633], ["O", 0.9615, 0.2075, 0.2826], ["O", 0.1649, 0.1911, 0.2106], ["Si", 0.2956, 0.883, 0.8711], ["O", 0.1076, 0.051, 0.3674], ["O", 0.6838, 0.8096, 0.5003], ["O", 0.1383, 0.266, 0.4068], ["O", 0.7774, 0.6183, 0.5852], ["N", 0.0014, 0.0938, 0.563], ["O", 0.3832, 0.9481, 0.9511], ["Si", 0.5419, 0.5793, 0.7973], ["Si", 0.9223, 0.8558, 0.0828], ["O", 0.8521, 0.4343, 0.7553], ["O", 0.4753, 0.2348, 0.5895], ["Si", 0.3781, 0.5223, 0.6033], ["N", 0.0762, 0.6199, 0.8901], ["O", 0.5972, 0.141, 0.7299], ["O", 0.2737, 0.6111, 0.5737], ["O", 0.5966, 0.2489, 0.4081], ["Ga", 0.7466, 0.4327, 0.875], ["Si", 0.067, 0.3644, 0.471], ["O", 0.6656, 0.614, 0.3944], ["Ga", 0.7531, 0.4828, 0.6413], ["O", 0.3278, 0.2152, 0.0743], ["O", 0.9375, 0.5603, 0.0463], ["O", 0.3434, 0.4897, 0.1477], ["N", 0.945, 0.7684, 0.1934], ["O", 0.7251, 0.3767, 0.5382], ["O", 0.5168, 0.1131, 0.0262], ["O", 0.2577, 0.9512, 0.7644], ["O", 0.0153, 0.1965, 0.7641], ["O", 0.48, 0.1873, 0.23], ["Si", 0.8556, 0.1052, 0.5578], ["Si", 0.0929, 0.3483, 0.9574], ["Si", 0.2677, 0.0287, 0.6573], ["Si", 0.8362, 0.7151, 0.259], ["N", 0.4761, 0.568, 0.9113], ["O", 0.096, 0.5388, 0.6817], ["Si", 0.1359, 0.9266, 0.0677], ["Si", 0.6822, 0.8285, 0.1036], ["O", 0.906, 0.3893, 0.1758], ["Si", 0.4879, 0.2787, 0.3306], ["O", 0.8234, 0.623, 0.8734], ["Si", 0.349, 0.6221, 0.8956], ["O", 0.551, 0.5585, 0.1559], ["O", 0.5025, 0.3397, 0.0799], ["O", 0.7924, 0.9027, 0.0804], ["Si", 0.8955, 0.3309, 0.2915], ["Si", 0.5143, 0.1099, 0.6241], ["O", 0.32, 0.3966, 0.6178], ["Si", 0.0822, 0.999, 0.486], ["O", 0.2017, 0.1515, 0.6666], ["N", 0.7031, 0.7715, 0.2264], ["O", 0.3791, 0.2825, 0.4082], ["O", 0.1586, 0.4301, 0.0443], ["O", 0.8072, 0.1735, 0.6653], ["O", 0.7582, 0.2699, 0.8461], ["O", 0.7702, 0.0502, 0.8312], ["Si", 0.1213, 0.7329, 0.979], ["O", 0.5837, 0.0286, 0.5372], ["O", 0.059, 0.6896, 0.5401], ["O", 0.5835, 0.9554, 0.8819], ["Si", 0.0868, 0.7237, 0.212], ["O", 0.1304, 0.3918, 0.8392], ["Si", 0.7199, 0.7192, 0.8844], ["Ga", 0.6394, 0.6292, 0.2512], ["O", 0.7475, 0.457, 0.0202], ["O", 0.5656, 0.9049, 0.086], ["O", 0.3327, 0.7533, 0.8525], ["Si", 0.749, 0.6856, 0.4741], ["O", 0.4958, 0.4023, 0.2821], ["O", 0.7748, 0.8351, 0.8563], ["O", 0.4609, 0.5864, 0.6875], ["O", 0.2149, 0.0297, 0.0786], ["Si", 0.4611, 0.2136, 0.1014]]}, "run_times": ["r²SCAN and HSE06 on the channel's crystal in our DFT code (8 atoms): 8 s on 16 vCPUs (Intel Xeon).", "melt, quench and vibrations of the glass with PET-MAD, 6 runs (117 atoms): 2,548 to 3,934 s each on 4 vCPUs (AMD EPYC).", "r²SCAN relaxation of the glass in our DFT code, 6 runs (117 atoms): 154 to 211 s each on 16 vCPUs (AMD EPYC).", "levels of the glass in our DFT code, once with HSE06 and twice with dielectric-dependent PBE0, 6 runs (117 atoms): 202 to 371 s each on 16 vCPUs (AMD EPYC).", "melt and quench of the insulator on the channel with PET-MAD, 10 runs (291 atoms): 1,149 to 1,743 s each on 16 vCPUs (AMD EPYC, Intel Xeon).", "r²SCAN relaxation of the stack in our DFT code, 10 runs (387 atoms): 165 to 654 s each on 16 vCPUs (AMD EPYC, Intel Xeon)."]}